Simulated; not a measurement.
{"formula": "NiBi3", "space_group": "P2_1/m", "property": "relaxed structure and formation energy", "method": {"name": "r²SCAN+rVV10", "program": "dft", "known_error": "On crystals of molecules or chains in our tests, it missed measured formation enthalpies by 0.07 eV per atom and volumes by 3% on average. Its competing phases and elements may have used any of our builds. Put on one zero, their energies agreed within 0.13 meV per atom in nine of ten, but about one magnetic run in fifty ended in another state."}, "notes": ["A learned potential took the relaxation's first steps, and DFT finished it. No distortion of lower symmetry was looked for, except any that an order of spins or orbitals brings, so the crystal may be unstable against one.", "The values with spin–orbit coupling rest on a further run, with no atom moved. All the others leave it out. In our tests on four compounds of Pb, formation energies lay 0.12 eV per atom below measured enthalpies on average without the coupling, and 0.03 below with it.", "The hull is built from a list of measured and predicted phases of these elements, in the same method. Most of those were relaxed by a learned potential and then loosely by DFT, which in a few left the potential's cell as it was.", "In our tests the cohesive energies of 22 transition metals missed by 0.4 eV per atom on average, and a compound carries its elements' errors in proportion.", "Without spin–orbit coupling, which lowers free atoms of Tl, Pb, Bi and Po, the cohesive energy is too high.", "The states at the Fermi level are averaged over about 0.1 eV.", "A label such as Bi1 counts that element's sites, in the structure's order.", "The formation energy is relative to ferromagnetic fcc Ni and rhombohedral Bi."], "structure": {"cell": {"a": 6.74, "b": 3.435, "c": 9.505, "beta": 108.14}, "sites": [["Ni", "2e", 0.2274, 0.25, 0.1792], ["Bi", "2e", 0.4381, 0.25, 0.7059], ["Bi", "2e", 0.81, 0.25, 0.0454], ["Bi", "2e", 0.844, 0.25, 0.6186]], "relaxed_in": "r²SCAN+rVV10", "before_relaxation": {"source": "a calculated one from the Alexandria database", "space_group": "P2_1/m", "cell": {"a": 6.842, "b": 3.44, "c": 9.624, "beta": 108.23}, "sites": [["Ni", "2e", 0.2292, 0.25, 0.1799], ["Bi", "2e", 0.4322, 0.25, 0.7064], ["Bi", "2e", 0.8098, 0.25, 0.0486], ["Bi", "2e", 0.8463, 0.25, 0.6175]]}}, "values": {"formation_energy_eV_per_atom": 0.071, "energy_above_hull_meV_per_atom": 74, "cohesive_energy_eV_per_atom": 3.07, "band_gap_eV": 0.0, "states_at_fermi_level_per_eV_per_atom": 0.44, "unenhanced_sommerfeld_coefficient_mJ_per_K2_per_mol_of_atoms": 1.03, "density_g_per_cm3": 10.89, "volume_Å3_per_atom": 26.15, "magnetic_order": "none", "formation_energy_with_spin_orbit_eV_per_atom": 0.102, "band_gap_with_spin_orbit_eV": 0.0, "states_at_fermi_level_with_spin_orbit_per_eV_per_atom": 0.43, "dimensions_of_bonding": 1, "is_polar": false, "nearest_neighbours_Å": {"Ni–Bi": 2.69}, "neighbours": {"Ni": "7 Bi at 2.69 to 2.77 Å", "Bi1": "2 Ni at 2.77 Å (77° apart) and 1 Bi at 3.10 Å", "Bi2": "3 Ni (2 at 2.69 and 1 at 2.70 Å) [distorted trigonal pyramid]", "Bi3": "2 Ni at 2.73 Å (78° apart) and 1 Bi at 3.10 Å"}, "shortest_distances_of_other_pairs_Å": {"Ni–Ni": 3.44}, "lowest_mixture_of_other_formulas": [{"formula": "NiBi2", "space_group": "Pnnm", "share_of_atoms": 0.75, "formation_energy_eV_per_atom": -0.003, "structure_is_by_analogy": true}, {"formula": "Bi", "share_of_atoms": 0.25}], "energy_above_that_mixture_meV_per_atom": 74}, "measured": ["Measured on NiBi3 (Pnma): Sommerfeld coefficient 2.77 mJ/(K² mol of atoms) (from the low-temperature heat capacity, on a polycrystal).", "Measured on Bi3Ni (orthorhombic, Pnma): band gap 0 eV (a metal, no gap).", "Measured on NiBi3 (Pnma): band gap 0 eV (a metal, no gap).", "Measured on Bi3Ni (Pnma): density 10.9 g/cm³ (single crystal, X-ray density, X-ray diffraction).", "Measured on NiBi3 (Pnma): formation enthalpy -8.001 kJ/mol (298.15 K, solution calorimetry in liquid Bi)."], "notes_on_the_results": {"notes": ["The strongest bonds, judged by their lengths, form chains, and the shortest contact between those is Bi–Bi at 3.53 Å.", "Another structure of this formula, one from the Materials Project in space group Pnma, lies 60 meV per atom below the crystal. That structure has a formation energy of 0.011 eV per atom and 26.2 Å³ per atom, and is listed with 16 atoms in its primitive cell. On its own mesh of k-points, that structure's gap is zero in r²SCAN+rVV10. The Materials Project or the COD lists a sample in that space group.", "No lower state came from starting with parallel or opposed spins."]}, "run_times": {"relaxation_and_ground_state": ["The learned potential PET-OMat, first guess at the structure, which DFT may not use (8 atoms): 6 s on 4 vCPUs (AMD EPYC).", "r²SCAN+rVV10 single point, 4 runs (8 atoms): from 16 s (48 k-points, spin-polarised) to 34 s (180 k-points, light settings) on 4 vCPUs (Intel Xeon), summing to 89 s.", "r²SCAN+rVV10 single point, 8 runs (spin-polarised, light settings): from 4 s (8 atoms, 150 k-points) to 22 s (16 atoms, 75 k-points) on 16 vCPUs, summing to 1.7 min.", "r²SCAN+rVV10 relaxation, 2 runs (8 atoms): 9 s (168 k-points, 9 steps) and 16 s (432 k-points, 7 steps) on 16 vCPUs (AMD EPYC).", "r²SCAN+rVV10 single point with band energies (8 atoms, 216 k-points, bands at 306 k-points): 19 s on 16 vCPUs (Intel Xeon).", "r²SCAN+rVV10 single point with density of states (8 atoms, 108 k-points, 864-point k-mesh for the density of states): 14 s on 16 vCPUs (Intel Xeon).", "r²SCAN+rVV10+SOC single point with density of states (8 atoms, 108 k-points, 864-point k-mesh for the density of states): 59 s on 16 vCPUs (Intel Xeon).", "Together these used 64 vCPU-minutes."]}}